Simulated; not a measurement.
{"formula": "K3LiPa2S6", "space_group": "C2/m", "property": "band gap", "method": {"name": "HSE06, without phonons or spin–orbit coupling", "program": "dft", "known_error": "We have no test on such magnets, and in our tests on four magnetic dioxides of actinides HSE06 missed the measured gap by 0.3 eV on average."}, "notes": ["Spin–orbit coupling, which is left out, splits a partly filled f shell, and may change this gap markedly.", "Coordinates of k are in the reciprocal axes of the conventional cell.", "The remaining notes are on the crystal's structure and ground state.", "Few compounds of Pa have been made, so a missing competing phase is likelier than usual.", "A partly filled 5f shell has several states in r²SCAN, and a calculation can end in one that is up to 0.1 eV per atom above the lowest, with another gap and another ranking of the magnetic orders.", "r²SCAN puts the filled 5f levels of protactinium too high and the empty ones too low, so the real gap may be much wider than r²SCAN's.", "r²SCAN+rVV10 can choose the wrong magnetic order, or give one to a crystal that really has none."], "caution": "The crystal's structure or ground state is in some doubt; see the notes after the results.", "structure": {"cell": {"a": 7.065, "b": 12.243, "c": 7.601, "beta": 107.89}, "sites": [["K", "2a", 0, 0, 0], ["K", "4g", 0, 0.3402, 0], ["Li", "2d", 0, 0.5, 0.5], ["Pa", "4h", 0, 0.1672, 0.5], ["S", "4i", 0.2235, 0, 0.7026], ["S", "8j", 0.2417, 0.3269, 0.7064]], "relaxed_in": "r²SCAN+rVV10", "starting_structure": "a calculated one from the Alexandria database"}, "values": {"band_gap_eV": 2.21, "gap_type": "direct", "valence_top_at": "zone-boundary point k = (0, 1, 0)", "conduction_bottom_at": "zone-boundary point k = (0, 1, 0)", "least_direct_gap_eV": 2.21, "band_gap_with_spin_orbit_eV": null}, "ground_state": {"method": "r²SCAN+rVV10", "program": "dft", "energy_above_hull_meV_per_atom": 8, "band_gap_eV": 0.78, "band_gap_with_spin_orbit_eV": 0.62, "magnetic_order": "antiferromagnetic"}, "notes_on_the_results": {"notes": ["HSE06 with spin–orbit coupling isn't set up here for magnets. The change that the coupling makes in r²SCAN+rVV10 would leave a gap of 2.04 eV, but what it does to this partly filled shell there needn't hold in HSE06.", "The remaining notes are on the crystal's structure and ground state.", "The ground state's moments on protactinium are the spins alone, without the orbital moments that spin–orbit coupling brings. The real moments on protactinium, and their order, may be quite different, or they may vanish."]}, "run_times": {"this_property": ["HSE06 single point with band energies, 2 runs (12 atoms, 3×3×3 k-mesh, bands at 5 k-points, spin-polarised): 2.8 to 3.4 min each on 16 vCPUs (Intel Xeon).", "PBEsol+U single point, 2 runs (12 atoms, 8 k-points, spin-polarised): 13 to 49 s each on 4 vCPUs (Intel Xeon).", "PBEsol+U search for the lowest filling of the orbitals (12 atoms, 8 k-points, spin-polarised, light settings): 2.0 min on 4 vCPUs (Intel Xeon).", "Together these used 1.8 vCPU-hours."]}}